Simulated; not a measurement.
{"formula": "CrTi2S6", "space_group": "C2/m", "property": "surface energy and work function", "of": {"face": "(4 0 -1)", "termination": "S, with Ti at 0.91 Å beneath it as cut"}, "method": {"name": "r²SCAN+rVV10 on a slab", "program": "dft", "known_error": "In our r²SCAN tests on four faces of Fe and Ni, work functions were 0.25 to 1.0 eV too low, and Fe's mean surface energy matched measurement; other magnets' are untested."}, "notes": ["The slab was started in the crystal's magnetic order, and no other was tried at the face.", "The surface stress is rough: in our test on one face of a metal, it went from 0.8 to 1.9 N/m with the mesh and the thickness.", "Layers, chains or molecules can stay where the learned potential left them, with forces under the limit, so the outer atoms' moves are unsure.", "The moments are sizes, for each element's outermost atoms, however deep those lie. Each is within a sphere whose radius is about 0.4 of its atom's shortest bond, so a change in that bond at the face changes the value by that alone.", "The cut isn't flat, but goes round some atoms.", "The cut breaks 4.3 Ti–S (2.46 Å) bonds per nm², for the two new faces together.", "The slab is bare and stoichiometric. A learned potential (PET-OMat) chose its cut and starting positions, from which r²SCAN+rVV10 relaxed it. A reconstruction may have been missed, and no other thickness was tried.", "The remaining notes are on the crystal's structure and ground state.", "Without a U, r²SCAN+rVV10 can turn an insulating sulfide or selenide with moments into a metal, as r²SCAN did GaV₄S₈ in our tests, though most such metals had no gap in HSE06 either.", "r²SCAN+rVV10 can give a metal moments that are too large, or that the real one lacks, and can choose the wrong order."], "caution": "Some of these results are doubtful; see the notes after them.", "values": {"surface_energy_J_per_m2": 0.31, "work_function_eV": 5.47, "tensile_surface_stress_averaged_over_directions_N_per_m": -0.4, "outer_atoms_move_out_from_slab_middle_A": {"S": {"least": -0.05, "greatest": 0.09}}, "moment_within_spheres_of_topmost_atoms_μB": {"Cr": 2.52}, "their_moment_within_spheres_in_the_crystal_μB": {"Cr": 2.45}}, "structure": {"cell": {"a": 15.277, "b": 3.379, "c": 7.028, "beta": 108}, "sites": [["Cr", "2a", 0, 0, 0], ["Ti", "4i", 0.338, 0, 0.6728], ["S", "4i", 0.1628, 0, 0.0844], ["S", "4i", 0.169, 0, 0.5775], ["S", "4i", 0.5, 0, 0.7615]], "relaxed_in": "r²SCAN+rVV10", "starting_structure": "a calculated one from the Alexandria database", "slab": {"atoms": 54, "thickness_A": 11.1, "surface_cell": {"a": 6.76, "b": 13.87, "gamma": 83.0}}}, "ground_state": {"method": "r²SCAN+rVV10", "program": "dft", "energy_above_hull_meV_per_atom": 63, "magnetic_order": "ferromagnetic", "kind_of_order_is_decided_in_this_method": false}, "notes_on_the_results": {"notes": ["Relaxing forms new S–S bonds of 2.14 Å, and doubles the face's cell.", "It moves S atoms by up to 1.7 Å, so the values are of a face that has rearranged, and may no longer end as it was cut.", "Another cut of this face gives 0.4 J/m², as the mean of its two sides.", "The remaining notes are on the crystal's structure and ground state.", "The magnetic order is undecided, since the lowest states are too close to rank with confidence."]}, "run_times": {"this_property": ["The learned potential PET-OMat, first guess at the structure, which DFT may not use (9 atoms): 8 s on 4 vCPUs (AMD EPYC).", "The learned potential PET-OMat, screening and relaxations of candidate slabs, 3 runs (at most 96 atoms): from 1.9 min (1 face) to 3.2 min (16 faces) on 16 vCPUs (Intel Xeon), summing to 7.1 min.", "r²SCAN+rVV10 relaxation in a fixed cell, 5 runs (spin-polarised, cell with vacuum): from 22 s (18 atoms, 55 k-points, 4 steps) to 8.0 min (54 atoms, 18 k-points, 8 steps) on 16 vCPUs, summing to 18 min.", "r²SCAN+rVV10 single point, 10 runs (spin-polarised): from 58 s (18 atoms, 112 k-points, cell with vacuum) to 5.7 min (54 atoms, 32 k-points, cell with vacuum) on 16 vCPUs (Intel Xeon), summing to 22 min.", "Together these used 13 vCPU-hours.", "These runs were for 5 cuts of its faces together."]}}